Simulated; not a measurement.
{"formula": "TlBiTe2", "space_group": "R-3m", "property": "point defect", "of": {"defect": "F on Te's site"}, "method": {"name": "HSE06 supercell at one k-point, with the atoms held where r²SCAN+rVV10 left them after a search in PBEsol, and corrected for its size", "program": "VASP 6.6.1, with our DFT code for the band gap and the permittivities, and pydefect 0.10.1 for the correction"}, "notes": ["Charges from +1 to −3 were calculated, in a supercell of 48 atoms whose images lie 12.2 Å apart. There, at one mean-value k-point, away from Γ, VASP relaxed 22 defect structures with PBEsol, and then, with r²SCAN+rVV10, the best at each charge that the defect held. A relaxation stops, often at its first step in the second functional, once it is predicted to gain under 4 meV more in the first or 8 meV in the second, and that gain is counted. One that runs out of steps may have up to 50 meV left. The size correction (after Kumagai and Oba) uses a static permittivity of 65 to 114 by axis.", "Only the nearest neighbours are listed, so longer bonds may be left out.", "The remaining notes are on the crystal's structure and ground state.", "Without spin–orbit coupling, the gap in r²SCAN+rVV10 of a compound of Pb, Bi or Po can be far wider than the real one, as it is in PbTe and Bi₂Te₃.", "With spin–orbit coupling a gap in r²SCAN+rVV10 is usually too narrow, so it needn't be nearer the real one than the gap without."], "caution": "Some of these results are doubtful; see the notes after them.", "structure": {"cell": {"a": 4.522, "c": 23.504}, "sites": [["Tl", "3a", 0, 0, 0], ["Bi", "3b", 0, 0, 0.5], ["Te", "6c", 0, 0, 0.242]], "relaxed_in": "r²SCAN+rVV10", "starting_structure": "a calculated one from the Materials Project"}, "values": {"host_band_gap_eV": 0.67, "stable_charges": [1, -3], "further_charges_may_be_stable": true, "transition_levels": [{"charges": "+1/-3", "above_valence_band_eV": 0.65, "below_conduction_band_eV": 0.01}]}, "ground_state": {"method": "r²SCAN+rVV10", "program": "our DFT code", "energy_above_hull_meV_per_atom": 0, "magnetic_order": "none"}, "notes_on_the_results": {"notes": ["VASP then ran HSE06 on four of the defect's structures and on the perfect cell, with the atoms held. Those are the states that were stable in r²SCAN or might become so, and the hybrid hasn't tested any other charge. The valence-band top is the perfect cell's highest level, moved by r²SCAN's step from its k-point to the true top, and the gap of 0.7 eV is HSE06's by our DFT code. Spin–orbit coupling is left out, and may narrow that gap by up to about 1 eV.", "As the Fermi level rises through the gap, the defect's charge goes from +1 to −3. (+1/−3) lies 0.65 eV above the valence-band top and 0.01 eV below the conduction-band bottom. It takes more than one electron at once (negative U), and there the charge 0 lies 0.01 eV higher by a hydrogen-like estimate, −1 lies 0.06 eV higher and −2 lies 0.46 eV higher.", "Counting from the valence-band top, the study from r²SCAN+rVV10's energies, in the same gap, has (+1/−3) at 0.58 eV.", "At a charge of +1, it has 2 Bi at 2.53 Å and 1 Tl at 2.62 Å, where Te had 3 Bi at 3.15 Å and 3 Tl at 3.38 Å (of which 2 Tl are now 4.06 Å away and 1 Bi is now 3.48 Å away), and lies 0.9 Å off the site, and one Tl atom has moved 1.0 Å towards the defect's site. At a charge of −3, it has 1 Bi at 2.42 Å and 3 Tl at 2.58 to 2.72 Å, where Te had 3 Bi at 3.15 Å and 3 Tl at 3.38 Å (of which 2 Bi are now 3.90 to 4.13 Å away), and lies 1.5 Å off the site, and one Bi atom has moved 2.0 Å towards the defect's site.", "That near the conduction-band bottom, and at so high a charge, (+1/−3) may not lie in the gap at all, given the error of the correction for the cell's size."], "on_the_method": {"known_error": "Twenty donors' levels were 0.13 eV from measured ones on average, but the eight deeper than 0.1 eV were 0.3 off and the worst 1.2."}}, "run_times": {"this_property": ["Our DFT code, r²SCAN single point, 2 runs (4 atoms): 7 s (64 k-points) and 10 s (256 k-points) on 4 vCPUs (AMD EPYC).", "Our DFT code, r²SCAN single point with band energies, 3 runs (4 atoms, 196 k-points): from 5 s (bands at 11 k-points) to 15 s (bands at 98 k-points) on 4 vCPUs (AMD EPYC), summing to 27 s.", "Our DFT code, HSE06 single point with band energies (4 atoms, 108 k-points, bands at 2 k-points): 33 s on 16 vCPUs (AMD EPYC).", "Our DFT code, r²SCAN single point with band energies (4 atoms, 196 k-points, bands at 4 k-points): 8 s on 4 vCPUs (Intel Xeon 6975P-C).", "Our DFT code, r²SCAN DFPT Γ-point phonons, permittivity and Born charges with their ground state (4 atoms, 256 k-points, further k-points of its own for the field's response): 3.3 min on 4 vCPUs (Intel Xeon Platinum 8175M).", "pydefect, finite-size charge corrections, 26 runs: 2 to 4 s each on 4 vCPUs, summing to 71 s.", "Its runs, timed or not, include those on the perfect crystal, and the semilocal search for the defect's structures."]}}